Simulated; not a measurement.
{"formula": "Rb2NpTaS6", "space_group": "R-3m", "property": "Mössbauer parameters", "of": {"nucleus": "237Np"}, "method": {"name": "r²SCAN+rVV10", "program": "dft", "known_error": "In our tests its isomer shifts missed 6 measured ones by 6 mm/s on average, of a range of 92."}, "notes": ["The parameters are for atoms at rest. They are calculated with harder PAW data than usual. Velocities are for the γ ray of 59.54 keV. The coupling is eQVzz, for the ground level's tabulated quadrupole moment Q of +3886 mb (Stone, IAEA, INDC(NDS)-0833, 2021).", "The isomer shift is against NpAl₂, from the density at the nucleus by a straight line that is fitted to the measured shifts of 6 sites. So few sites, of which only one is in a metal, make the known error itself unsure. The one of Np(VI) was missed by 16 mm/s when it was left out of the fit. We haven't compared this nucleus's calculated couplings with measured ones.", "Spin–orbit coupling is left out, which can move the gradients at and beside Np and Ta. In our tests it moved some heavy elements' by next to nothing, and Bi's in Bi₂Se₃ by over half.", "The gradients are those of the magnetic state, whose order, uneven filling of the orbitals or slight distortion can give a site a gradient or an asymmetry that the structure's symmetry forbids.", "The remaining notes are on the crystal's structure and ground state.", "A partly filled 5f shell has several states in r²SCAN, and a calculation can end in one that is up to 0.1 eV per atom above the lowest, with another gap and another ranking of the magnetic orders.", "The ground state's moments on neptunium are the spins alone, without the orbital moments that spin–orbit coupling brings. The real moments on neptunium, and their order, may be quite different, or they may vanish.", "r²SCAN puts the filled 5f levels of neptunium too high and the empty ones too low, so the real gap may be much wider than r²SCAN's.", "The ground state's band edges weren't searched for again with spin–orbit coupling, so its gap with that may be too wide. The ground state's two gaps alone don't show whether spin–orbit coupling has inverted the bands.", "r²SCAN+rVV10 can choose the wrong magnetic order, or give one to a crystal that really has none."], "values": {"sites": {"Np": {"isomer_shift_mm_per_s": -22, "quadrupole_coupling_mm_per_s": null}}}, "structure": {"cell": {"a": 7.127, "c": 36.094}, "sites": [["Rb", "6c", 0, 0, 0.1267], ["Rb", "6c", 0, 0, 0.2895], ["Np", "6c", 0, 0, 0.4116], ["Ta", "3a", 0, 0, 0], ["Ta", "3b", 0, 0, 0.5], ["S", "18h", 0.1584, 0.8416, 0.4591], ["S", "18h", 0.1597, 0.8403, 0.0391]], "relaxed_in": "r²SCAN+rVV10", "starting_structure": "a calculated one from the Alexandria database"}, "ground_state": {"method": "r²SCAN+rVV10", "program": "dft", "energy_above_hull_meV_per_atom": 117, "magnetic_order": "antiferromagnetic"}, "notes_on_the_results": {"notes": ["At Np the calculation gives a quadrupole coupling eQVzz of −35.94 mm/s, from Vzz = −18.4 along c and η = 0.04, with Vzz in 10²¹ V/m².", "No quadrupole coupling is given as a value, since the f shell may be partly filled, and this calculation can't be relied on for which of its orbitals are filled.", "No hyperfine field is given, since at Np it usually comes mostly from the 5f electrons' orbital moment, which needs spin–orbit coupling."]}, "run_times": {"this_property": ["r²SCAN+rVV10 single point with electric field gradients (40 atoms, 128 k-points, spin-polarised, 800 eV cutoff): 12 min on 32 vCPUs (Intel Xeon)."]}}